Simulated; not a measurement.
{"formula": "Zr2Ni4AlSi3", "space_group": "P-4m2", "property": "relaxed structure and formation energy", "method": {"name": "r²SCAN", "program": "dft", "known_error": "On alloys and other crystals with few anions or none in our tests, it missed measured formation enthalpies by 0.05 eV per atom and volumes by 1.5% on average. Its competing phases and elements may have used any of our builds. Put on one zero, their energies agreed within 0.13 meV per atom in nine of ten, but about one magnetic run in fifty ended in another state."}, "notes": ["A learned potential took the relaxation's first steps, and DFT finished it. No distortion of lower symmetry was looked for, except any that an order of spins or orbitals brings, so the crystal may be unstable against one.", "The hull is built from a list of measured and predicted phases of these elements, in the same method. Most of those were relaxed by a learned potential and then loosely by DFT, which in a few left the potential's cell as it was.", "In our tests the cohesive energies of 22 transition metals missed by 0.4 eV per atom on average, and a compound carries its elements' errors in proportion.", "The states at the Fermi level are averaged over about 0.1 eV.", "A label such as Ni1 counts that element's sites, in the structure's order.", "Our list of phases has no other structure of this formula, so none was compared."], "structure": {"cell": {"a": 3.816, "c": 9.457}, "sites": [["Zr", "2g", 0, 0.5, 0.2448], ["Ni", "1a", 0, 0, 0], ["Ni", "1b", 0.5, 0.5, 0], ["Ni", "2g", 0, 0.5, 0.636], ["Al", "1c", 0.5, 0.5, 0.5], ["Si", "1d", 0, 0, 0.5], ["Si", "2g", 0, 0.5, 0.8676]], "relaxed_in": "r²SCAN", "before_relaxation": {"source": "a calculated one from the Alexandria database", "space_group": "P-4m2", "cell": {"a": 3.845, "c": 9.534}, "sites": [["Zr", "2g", 0, 0.5, 0.2438], ["Ni", "1a", 0, 0, 0], ["Ni", "1b", 0.5, 0.5, 0], ["Ni", "2g", 0, 0.5, 0.6361], ["Al", "1c", 0.5, 0.5, 0.5], ["Si", "1d", 0, 0, 0.5], ["Si", "2g", 0, 0.5, 0.8675]]}}, "values": {"formation_energy_eV_per_atom": -0.811, "energy_above_hull_meV_per_atom": 37, "cohesive_energy_eV_per_atom": 5.57, "band_gap_eV": 0.0, "states_at_fermi_level_per_eV_per_atom": 0.43, "unenhanced_sommerfeld_coefficient_mJ_per_K2_per_mol_of_atoms": 1.02, "density_g_per_cm3": 6.37, "volume_Å3_per_atom": 13.77, "magnetic_order": "none", "dimensions_of_bonding": 3, "is_polar": false, "nearest_neighbours_Å": {"Ni–Si": 2.19, "Ni–Al": 2.3, "Zr–Si": 2.9}, "neighbours": {"Zr": "6 Si (4 at 2.90 and 2 at 3.08 Å), 8 Ni (4 at 2.92 and 4 at 3.00 Å) and 2 Al at 3.08 Å", "Ni1 and Ni2": "4 Si at 2.28 Å, 4 Ni at 2.70 Å and 4 Zr at 3.00 Å [distorted cuboctahedron]", "Ni3": "3 Si (1 at 2.19 and 2 at 2.30 Å), 2 Al at 2.30 Å and 4 Zr at 2.92 Å", "Al": "4 Ni at 2.30 Å, 4 Si at 2.70 Å and 4 Zr at 3.08 Å [distorted cuboctahedron]", "Si1": "4 Ni at 2.30 Å, 4 Al at 2.70 Å and 4 Zr at 3.08 Å [distorted cuboctahedron]", "Si2": "5 Ni (1 at 2.19 and 4 at 2.28 Å) and 4 Zr at 2.90 Å"}, "shortest_distances_of_other_pairs_Å": {"Si–Si": 3.68, "Zr–Zr": 3.82, "Al–Al": 3.82}, "lowest_mixture_of_other_formulas": [{"formula": "Zr3Ni4Si4", "space_group": "Immm", "share_of_atoms": 0.55, "formation_energy_eV_per_atom": -0.913, "structure_is_from": "Alexandria"}, {"formula": "ZrNi2Si2", "space_group": "I4/mmm", "share_of_atoms": 0.25, "formation_energy_eV_per_atom": -0.844, "structure_is_from": "the Materials Project"}, {"formula": "NiAl", "space_group": "Pm-3m", "share_of_atoms": 0.2, "formation_energy_eV_per_atom": -0.676, "structure_is_from": "the Materials Project"}], "energy_above_that_mixture_meV_per_atom": 37}, "notes_on_the_results": {"notes": ["The formation energy is relative to ω-Zr (lower in r²SCAN than its usual form), ferromagnetic fcc Ni, fcc Al and diamond Si.", "No lower state came from starting with parallel or opposed spins."]}, "run_times": {"relaxation_and_ground_state": ["The learned potential PET-OMat, first guess at the structure, which DFT may not use (10 atoms): 8 s on 4 vCPUs (Intel Xeon).", "r²SCAN single point, 8 runs: from 10 s (10 atoms, 256 k-points, light settings) to 57 s (20 atoms, 128 k-points, spin-polarised, light settings) on 4 vCPUs (AMD EPYC), summing to 3.2 min.", "r²SCAN single point, 2 runs (20 atoms, 128 k-points, spin-polarised, light settings): 23 to 32 s each on 16 vCPUs (AMD EPYC).", "r²SCAN relaxation (10 atoms, 294 k-points, 7 steps): 32 s on 4 vCPUs (AMD EPYC).", "r²SCAN single point with band energies (10 atoms, 300 k-points, bands at 160 k-points): 13 s on 16 vCPUs (AMD EPYC).", "Together these used 34 vCPU-minutes."]}}